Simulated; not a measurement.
{"formula": "SrAl2O4", "space_group": "P6_3", "property": "point defect", "of": {"defect": "Si on Al's site", "site": ["Al", "6c", 0.0201, 0.3364, 0.7045]}, "method": {"name": "r²SCAN supercell at one k-point, searched from several starting structures in PBEsol, relaxed in VASP, given its energies by single points in our DFT code, corrected for its size, and set against HSE06's band edges", "program": "VASP 6.6.1 for the supercells' structures, with our DFT code for their energies, our DFT code for the band edges and the permittivity, and pydefect 0.10.1 for the correction", "known_error": "Twenty donors' levels were 0.15 eV from measured ones on average, but the seven deeper than 0.1 eV were 0.4 off and the worst 1.4; formation energies were 0.5 eV off for Schottky and Frenkel pairs, nearly all in halides, and a like calculation of neutral oxygen vacancies was 0.8 eV off. All those tests but the oxygen vacancies' had VASP's energies for the supercells, and not our DFT code's. The cells weren't relaxed again in our DFT code, which would usually change the energies only slightly."}, "notes": ["The remaining notes are on the crystal's structure and ground state.", "A real form can lie above another if it is made at high pressure or temperature. DFT can also misrank two forms, as r²SCAN puts rutile above anatase, and hcp Co above bcc.", "The gap in r²SCAN is typically 20 to 30% too narrow, by our tests."], "caution": "Some of these results are doubtful; see the notes after them.", "structure": {"cell": {"a": 8.905, "c": 8.401}, "sites": [["Sr", "2a", 0, 0, 0], ["Sr", "2b", "1/3", "2/3", 0.0163], ["Sr", "2b", "1/3", "2/3", 0.478], ["Al", "6c", 0.016, 0.3391, 0.3122], ["Al", "6c", 0.0201, 0.3364, 0.7045], ["O", "6c", 0.0935, 0.5514, 0.2397], ["O", "6c", 0.0948, 0.3677, 0.5079], ["O", "6c", 0.1113, 0.231, 0.2202], ["O", "6c", 0.2081, 0.418, 0.8214]], "relaxed_in": "r²SCAN", "starting_structure": "a calculated one from the Materials Project"}, "values": {"host_band_gap_eV": 5.83, "stable_charges": [1, -1], "transition_levels": [{"charges": "+1/-1", "above_valence_band_eV": 5.64, "below_conduction_band_eV": 0.19}], "formation_energy_with_fermi_level_at_valence_band_top_eV": {"+1": -3.82, "-1": 7.45}, "formation_energy_with_fermi_level_in_mid_gap_eV": -0.91, "growth_for_these_energies": {"favours_the_defect": "most", "chemical_potentials_from_elements_at_0_K_eV": {"Si": -0.07, "Al": -0.67}, "in_equilibrium_with": ["solid Sr₃Al₄O₉ (structure by analogy)", "solid Sr₂Al₆O₁₁ from the Materials Project", "solid SrSi₂ from the Materials Project", "solid Sr₂SiO₄ from the Materials Project"]}}, "ground_state": {"method": "r²SCAN", "program": "our DFT code", "energy_above_hull_meV_per_atom": 7, "magnetic_order": "none"}, "notes_on_the_results": {"notes": ["Charges from +1 to −1 were calculated, in a supercell of 126 atoms whose images lie 12.2 Å apart. There, at one mean-value k-point, away from Γ, VASP relaxed 13 defect structures with PBEsol, and then, with r²SCAN, the best at each charge that the defect held. A relaxation stops, often at its first step in the second functional, once it is predicted to gain under 4 meV more in the first or 8 meV in the second, and that gain is counted. One that runs out of steps may have up to 50 meV left. The size correction (after Kumagai and Oba) uses a static permittivity of 10.0 to 10.1 by axis. Of two sites it is on the one that is lowest at a charge of +1, by 0.00 eV in PBEsol. Its other charges were started only there, and on another site its levels may differ.", "Aligned by the mean electrostatic potential, HSE06's valence-band top lies 0.81 eV below r²SCAN's, and its conduction-band bottom 0.21 eV above r²SCAN's, whose gap is 4.80 eV with the supercell's settings. Unless it is said below, a deep level stays put while those edges move, so its depth changes by that edge's shift.", "The formation energies and levels are from single points in our DFT code with r²SCAN, at the same k-point, on the structures that VASP relaxed: the perfect cell's and the defect's at charges of +1, 0 and −1. The elements' energies are our DFT code's too, as the chemical potentials are. The structures, the spins and the orbitals that decide which states count are VASP's. So are r²SCAN's own gap and band edges above.", "The level (+1/−1) takes more than one electron at once (negative U), and there the charge 0 lies 0.13 eV higher by a hydrogen-like estimate.", "At a charge of +1, it has 4 O at 1.63 Å, where Al had 4 O at 1.76 Å. At a charge of −1, it has 3 O at 1.72 Å, where Al had 4 O at 1.76 Å (of which 1 O is now 4.09 Å away), and lies 1.2 Å off the site, and one O atom has moved 1.4 Å away from the defect's site.", "O₂ is taken as no richer than at 1000 K and 1 bar, and all else is at 0 K. With the Fermi level less than 3.82 eV above the valence-band top its energy is below zero, so it would form until it had pushed the Fermi level back.", "Only the nearest neighbours are listed, so longer bonds may be left out. HSE06 often makes so wide a gap too narrow, by a few tenths of an eV or, in the widest, by over 2 eV, so levels may lie further from one edge or both than is given, and one just inside the true gap may be missed. The edges' error also passes into the formation energies of charged states, and of those with a shallow or localised carrier.", "The remaining notes are on the crystal's structure and ground state.", "The crystal lies 7 meV per atom above another structure of this formula, a measured one (COD 2002284) in space group P2_1."]}, "run_times": {"this_property": ["Our DFT code, r²SCAN single point (42 atoms, 3×3×3 k-mesh): 24 s on 4 vCPUs (AMD EPYC).", "Our DFT code, HSE06 single point (42 atoms, 3×3×3 k-mesh): 2.6 min on 16 vCPUs (AMD EPYC).", "Our DFT code, r²SCAN single point with band energies (42 atoms, 4×4×4 k-mesh, bands at 4 k-points): 15 s on 16 vCPUs (AMD EPYC).", "Our DFT code, r²SCAN DFPT Γ-point phonons, permittivity and Born charges with their ground state (42 atoms, 3×3×3 k-mesh, further k-points of its own for the field's response): 3.4 min on 16 vCPUs (AMD EPYC).", "pydefect, finite-size charge corrections, 12 runs: 2 to 3 s each on 4 vCPUs (AMD EPYC), summing to 31 s.", "Our DFT code, r²SCAN single point, 4 runs (126 atoms, 1 k-point): from 54 s (charged cell) to 73 s (spin-polarised) on 4 vCPUs (Intel Xeon), summing to 4.4 min.", "Its runs, timed or not, include those on the perfect crystal, and any on an element, but not those behind its hull of competing phases."]}}